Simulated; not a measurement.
{"formula": "Al2W3O12", "space_group": "Pbcn", "property": "the elastic constants, and the bulk, shear and Young's moduli", "method": {"name": "small strains, starting from the crystal as relaxed in vdW-DF2", "program": "VASP 6.6.1", "run_in": "vdW-DF2", "as_run": ["VASP strained the relaxed crystal, in vdW-DF2."], "in_general": "The cell is strained slightly along each independent direction, its atoms are relaxed, and the elastic constants are read from the stresses, in the ground state's own method and magnetic order. The moduli are Hill's means for a dense polycrystal at 0 K. They say how a perfect crystal gives at first, and nothing of when it yields or breaks. Our DFT code, VASP or ABINIT gives the forces and stresses, and our own scripts fit the constants to them. Outside our DFT code they also relax the atoms, and they correct VASP's stress for its cutoff."}, "notes": ["VASP strained the relaxed crystal, in vdW-DF2."], "caution": "Some of these results are doubtful; see the notes after them.", "structure": {"cell": {"a": 12.852, "b": 9.256, "c": 9.334}, "sites": [["Al", "8d", 0.1198, 0.2503, 0.0342], ["W", "4c", 0, 0.5257, 0.25], ["W", "8d", 0.1448, 0.1036, 0.3823], ["O", "8d", 0.0208, 0.1815, 0.4291], ["O", "8d", 0.0662, 0.3636, 0.8801], ["O", "8d", 0.0948, 0.4112, 0.1626], ["O", "8d", 0.1404, 0.0897, 0.9087], ["O", "8d", 0.1689, 0.1386, 0.1944], ["O", "8d", 0.2442, 0.183, 0.4942]], "relaxed_in": "vdW-DF2", "starting_structure": "a calculated one from the Materials Project"}, "values": {"bulk_modulus_in_GPa": null, "shear_modulus_in_GPa": null, "Young's_modulus_in_GPa": null}, "notes_on_the_results": {"notes": ["Stiffness: a strain of about 1% moves atoms by up to 0.17 Å, too far for the stresses to be taken as linear in it, so there are no reliable elastic constants. The crystal is very soft along that motion, or unstable. Atoms of the site O3 move furthest, one of them roughly along [10−1], under the strain ε₃ = −1%, ε₆ = +1.5% (x along a and y in the plane of a and b).", "A linear fit to the stresses all the same gives, in GPa, C₁₁ = 77.8, C₁₂ = 19.1, C₁₃ = 18.4, C₂₂ = 134, C₂₃ = 41.3, C₃₃ = 116, C₄₄ = 46.0, C₅₅ = 31.4, C₆₆ = 28.9 (atoms relaxed under strains of about 1%, x along a and y in the plane of a and b). Hill's mean of those gives a bulk modulus of 51.6 GPa and a shear modulus of 36.9 GPa. These numbers may be far off, and don't count as results."]}, "run_times": {"this_calculation": ["The learned potential PET-OMat, finite-difference Hessian to precondition DFT's relaxation, 6 runs (68 atoms): 27 to 31 s each on 4 vCPUs (AMD EPYC), summing to 3.0 min.", "VASP, vdW-DF2 relaxation in a fixed cell for the elastic constants, 6 runs (68 atoms, 24 k-points): from 73 min (6 steps) to 5.2 h (15 steps) on 32 vCPUs (AMD EPYC), summing to 13 h.", "Together these used 401 vCPU-hours."]}}